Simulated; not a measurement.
{"film": "amorphous Ga–Zn oxide (Ga:Zn = 1:1)", "defect": "an oxygen vacancy", "series": "Oxygen vacancies in amorphous Ga–Zn oxide (Ga:Zn = 1:1), from site to site", "method": "Plane-wave PAW DFT in our DFT code, at the one k-point (¼, ¼, ¼) and at the film's own fixed lattice. r²SCAN found the structures, with the middle of a smooth cutoff at 330 eV in the searches and then at 540 eV. HSE06, DD-PBE0 and HISS are single points at those structures, at 510 eV. DD-PBE0 has 1/ε∞ = 0.306 of exact exchange, by the film's calculated ε∞, and HISS is a double range-separated hybrid. An even number of electrons was relaxed without spin, and then tested for a lower magnetic state in r²SCAN, but in the hybrids only at saddles with a narrow gap. \"HSE06, relaxed\" is no single point, but has each structure converged again in HSE06. At each charge DFT relaxed starting structures about the site, and for a full shell that stayed there a learned potential proposed more. The lowest form at the site was taken, which needn't be the lowest in the cell. Where hops were searched, it then settled, step by step, into any lower minimum that it reaches with its electrons kept, either over less than 0.2 eV or, if that minimum is no hop away, by a way no higher than its lowest hop. Values are for the settled form unless they say otherwise. A vacancy lies at that O site of the perfect film which is left over when all O are matched to those by the least movement, so it can move while trapped electrons stay on some of the same metals. An ionised one often settles at another site, and its main level then includes that move. Annealing, which wasn't done, would let an ionised one find lower sites and the glass close up further about it, and so raise its levels. A formation energy has the Fermi level at the conduction edge, counts O from ½O₂ and H from ½H₂ at rest, and has Kumagai and Oba's correction for a charge's images. A level (q/q′) is the Fermi level at which those charges tie. Levels are counted from the same method's conduction edge in the perfect cell, with its atoms at rest, so a negative one is in the gap and a positive one in the band. That edge is at Γ, from a 2×2×2 mesh. Electrons that spread over more than a quarter of the atoms are the band's, and give no value. Atoms' shares and charges, lengths and harmonic wavenumbers are r²SCAN's. A free energy adds the ideal gas and three modes for each atom that comes or goes, and no other change in the film's vibrations or edges. To see whether the glass itself had relaxed, each full shell's form was undone, with any missing O put back in the best of up to 25 holes. A form one hop away wasn't, and may include such a gain. It's the end of one of the lowest few hops, and others may end lower. In, Ga and Zn count as bonded to O within 2.65, 2.35 and 2.5 Å, and to H within 2.45, 2.2 and 2.25. A bond to O is broken or made if it passes that by 0.15 Å on both sides. Coordinates are in Å from the O, the vacant site, the H or the middle of two H.", "film's_making": "The film is modelled by 8 cubic, periodic and stoichiometric cells of 162 atoms, with no surface and no hydrogen of their own. A learned potential cooled each from a melt, at 10 K/ps from 1,900 to 700 K, at no pressure. r²SCAN relaxed the cells to zero pressure, though a cube keeps a shear stress of about 1 GPa, and aged them: it put a vacancy (neutral, and +2) or a proton at each O, or a hydride beside each metal atom, relaxed, undid that and relaxed again, and kept any form that was over 0.04 eV lower with no O–O or metal–metal bond. A wider search can still find lower ones. A sputtered or ALD film isn't made so, and its structure may differ.", "known_errors": "At 34 sites r²SCAN's search was repeated with twice the effort and another seed. Of their 60 forms, 49 kept their energy within 0.05 eV. Seven came out lower, by up to 0.4 eV (about 30% of r²SCAN's gap), and four higher, by up to 0.75. Forms in five compositions were relaxed again in cells eight times as large, in r²SCAN at the lower cutoff and with no new search. Some bare vacancies then gave their electrons to the band, and fell by 0.4 to 1.5 eV (30% of r²SCAN's gap or more), so the small cell can hold forms that a film wouldn't. They were all three neutral ones whose filled level lay within 0.3 eV of the conduction edge, three of 13 from there to 0.7, and seven of nine at +1 within 0.6, but none of 13 deeper forms. With electrons kept at the defect, 39 levels moved by 0.05 eV (root mean square; 4% of that gap), and 81 formation energies by 0.06, but 20 others, in which more than five atoms move over 0.5 Å, by 0.18 (15%). At the same structures, 16 r²SCAN levels differed in VASP by 0.04 eV, and 40 formation energies by 0.07 (root mean squares; 3 and 5% of the gap). From each method's conduction edge, 29 levels lay on average 0.57 eV higher in r²SCAN than in the RPA with G₀W₀'s edge, and 0.40 higher in HSE06 (19 and 14% of G₀W₀'s gap). DD-PBE0's and HISS's differed from the RPA's by 2 and 5% of it (root mean squares), though their gaps are 17% wider. Where the ionised vacancy barely stays at its site, how far it settles depends on the search. ", "lab_check": "We found no measured thermodynamic level or formation energy of this defect in an amorphous film, so those and their trends with composition are unchecked. In crystalline ZnO, each method makes the vacancy deep, with no stable +1 charge, as is observed. Its filled level's depth there was 32% (1.0 eV) less than its absorption peak's energy in HSE06, which misses our bar of 0.8 eV, and 9 to 11% less in DD-PBE0 and HISS. With no bar set, 53 neutral vacancies' filled levels in amorphous InGaZnO₄ were compared with the mean optical depths of states in two sorts of transistor, which were put down to vacancies only by comparison with DFT. On average HSE06's were 17 and 31% too shallow, DD-PBE0's 36 and 13% too deep, and HISS's within 15%. HSE06's gap of amorphous InGaZnO₄ is 21% under measured ones, and DD-PBE0's and HISS's are 8 to 9% over.", "cell": {"atoms": "Ga36 Zn36 O90", "side_Å": 12.7, "film's_density_g/cm³": 5.17}, "site": "cell 5, site 101 (Ga2Zn), an O that was chosen at random, apart from its cell's others", "that_O_in_the_perfect_film": {"its_metals_(and_how_many_O_each_has)": "Ga at 1.84 Å (4 O), Ga at 1.89 Å (4 O), Zn at 1.91 Å (3 O)", "Bader_charge_e": -1.28, "electron's_potential_energy_over_the_mean_at_O_eV": -0.46, "atoms_within_3.5_Å_xyz": "O 0.00 0.00 0.00; Ga 0.15 1.04 1.51; Ga -1.29 0.76 -1.15; Zn -0.04 -1.91 0.13; O -1.47 -0.70 -2.30; O -2.75 0.63 -0.01; O -1.00 2.52 1.26; O 1.11 1.24 -2.56; O -0.77 0.39 2.94; O 1.81 1.60 1.98; O 1.51 -2.96 0.49; O -1.42 2.49 -1.86"}, "cell's_gap_eV": {"r²SCAN": 1.92, "HSE06": 3.17, "DD-PBE0": 4.44, "HISS": 4.1, "HSE06, relaxed": 3.19}, "calculated_static_permittivity_in_the_correction": 10.8, "charges": [{"charge": "+2", "starting_structures": "27, of which 3 went to another place or bonding", "film's_change": {"furthest_move": "Zn by 1.55 Å", "move_over_0.5_Å": "5 Zn, 4 Ga and 2 O", "bonds_broken": "2 Ga–O and 5 Zn–O", "bonds_made": "4 Ga–O and 4 Zn–O"}, "atoms_within_3.5_Å_xyz": "O -1.42 -0.65 -2.09; O -2.80 0.57 0.17; Zn 0.51 -2.78 -0.94; Ga -2.37 0.88 -1.57; Ga 0.18 -0.49 -2.96; Ga 0.12 1.85 2.42; O 1.85 1.61 1.92; O 1.03 1.17 -2.72; O -0.99 0.54 3.03; O -1.13 2.81 1.48; O 1.22 -1.92 -2.55; O 1.02 3.31 -0.40", "formation_energy_eV": {"r²SCAN": 4.68, "HSE06": 5.14, "DD-PBE0": 6.25, "HISS": 6.21, "HSE06, relaxed": 5.17}, "of_which_the_images'_correction_in_r²SCAN_eV": 0.46}, {"charge": "+1", "starting_structures": "6, of which 1 gave electrons to the conduction band", "trapped_electrons": {"of_the_highest_filled_level": "Ga with 3 O has 49% (and gains 0.60 e)"}, "film's_change": {"furthest_move": "Zn by 1.51 Å", "move_over_0.5_Å": "2 Zn, 3 Ga and 3 O", "bonds_broken": "2 Ga–O and 2 Zn–O", "bonds_made": "3 Ga–O and 4 Zn–O"}, "trapped_electrons'_Kohn–Sham_level_eV": {"r²SCAN": -0.88, "HSE06": -1.47, "DD-PBE0": -2.59, "HISS": -2.09, "HSE06, relaxed": -1.51}, "formation_energy_eV": {"r²SCAN": 5.01, "HSE06": 5.23, "DD-PBE0": 5.83, "HISS": 5.99, "HSE06, relaxed": 5.24}, "of_which_the_images'_correction_in_r²SCAN_eV": 0.1}, {"charge": "0", "starting_structures": "31, of which 5 gave electrons to the conduction band", "trapped_electrons": {"of_the_highest_filled_level": "Zn with 2 O has 18% (and gains 0.62 e), Ga with 3 O has 14% (and gains 0.61 e), Zn with 5 O has 8% (and gains 0.00 e)", "closest_of_those_metals": "Zn–Ga at 2.39 Å, against 3.26 in the perfect film"}, "film's_change": {"furthest_move": "Zn by 1.20 Å", "move_over_0.5_Å": "2 Zn, 3 Ga and 3 O", "bonds_broken": "1 Ga–O and 3 Zn–O", "bonds_made": "3 Ga–O and 2 Zn–O"}, "atoms_within_3.5_Å_xyz": "Ga 0.17 0.82 1.46; Zn 0.71 -1.46 0.98; O -1.39 -0.71 -2.15; O -0.95 2.38 1.15; O -2.82 0.49 0.15; Ga -2.33 0.81 -1.58; O 1.04 1.06 -2.65; Ga 0.24 -0.65 -2.96; O 1.77 1.67 1.91; O -0.79 0.49 3.04; O 1.64 -2.99 0.54", "trapped_electrons'_Kohn–Sham_level_eV": {"r²SCAN": -1.65, "HSE06": -2.49, "DD-PBE0": -3.62, "HISS": -3.14, "HSE06, relaxed": -2.49}, "formation_energy_eV": {"r²SCAN": 3.82, "HSE06": 3.7, "DD-PBE0": 3.82, "HISS": 4.12, "HSE06, relaxed": 3.7}}], "level_(+2/0)_from_the_conduction_edge_eV": {"r²SCAN": -0.43, "HSE06": -0.72, "DD-PBE0": -1.21, "HISS": -1.04, "HSE06, relaxed": -0.74}, "stable_charge_at_the_conduction_edge,_before_any_hop": {"r²SCAN": "0", "HSE06": "0", "DD-PBE0": "0", "HISS": "0", "HSE06, relaxed": "0"}, "those_methods_agree_on_it": true, "levels_with_every_charge_at_the_chosen_site_eV": {"(+2/+1)": {"r²SCAN": 0.33, "HSE06": 0.09, "DD-PBE0": -0.42, "HISS": -0.22, "HSE06, relaxed": 0.07}, "(+1/0)": {"r²SCAN": -1.19, "HSE06": -1.53, "DD-PBE0": -2.01, "HISS": -1.87, "HSE06, relaxed": -1.54}}, "correlation_energy_U_there,_the_second_electron's_level_less_the_first's_eV": {"r²SCAN": -1.53, "HSE06": -1.62, "DD-PBE0": -1.6, "HISS": -1.65, "HSE06, relaxed": -1.61}, "notes": ["At charge +2, the film doesn't go back once the defect is undone, but in r²SCAN stays 0.37 eV over where it began.", "At charge 0, the film doesn't go back once the defect is undone, but in r²SCAN stays 0.17 eV over where it began."], "note_on_the_runs": "A run of rough relaxations has up to four, with the time of all and the steps of the longest.", "run_times": ["rough r²SCAN relaxations of a search, in our DFT code, 36 runs (161 to 162 atoms): 54 to 3,211 s each on 4 vCPUs (AMD EPYC, Intel Xeon).", "relaxations with a learned potential, and not DFT, 2 runs (161 atoms): 5 s each on one shared H100.", "r²SCAN relaxation and single point, in our DFT code, 6 runs (161 to 162 atoms): 185 to 542 s each on 8 vCPUs (AMD EPYC, Intel Xeon).", "single points in HSE06, DD-PBE0, HISS, with the search for lower states, in our DFT code, 4 runs (161 to 162 atoms): 39 to 76 s each on one H100.", "HSE06 relaxation and single point, in our DFT code, 4 runs (161 to 162 atoms): 22 to 33 s each on one H100.", "the molecule O₂ in each method, in our DFT code (2 atoms): 79 s on one H200.", "r²SCAN force constants by finite differences, in our DFT code (162 atoms): 264 s on 8 vCPUs (Intel Xeon).", "single points in r²SCAN, HSE06, DD-PBE0, HISS, with the search for lower states, in our DFT code (162 atoms): 117 s on one H100.", "single points in HSE06, with the search for lower states, in our DFT code (162 atoms): 39 s on one H100."]}